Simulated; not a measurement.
{"formula": "LaPdSi", "space_group": "P2_1/c", "property": "relaxed structure and formation energy", "method": {"name": "r²SCAN", "program": "dft", "known_error": "On alloys and other crystals with few anions or none in our tests, it missed measured formation enthalpies by 0.05 eV per atom and volumes by 1.5% on average. Its competing phases and elements may have used any of our builds. Put on one zero, their energies agreed within 0.13 meV per atom in nine of ten, but about one magnetic run in fifty ended in another state."}, "notes": ["A learned potential took the relaxation's first steps, and DFT finished it. No distortion of lower symmetry was looked for, except any that an order of spins or orbitals brings, so the crystal may be unstable against one.", "The hull is built from a list of measured and predicted phases of these elements, in the same method. Most of those were relaxed by a learned potential and then loosely by DFT, which in a few left the potential's cell as it was.", "In our tests the cohesive energies of 22 transition metals missed by 0.4 eV per atom on average, and a compound carries its elements' errors in proportion.", "The states at the Fermi level are averaged over about 0.1 eV.", "A label such as La1 counts that element's sites, in the structure's order.", "The formation energy is relative to double hcp La, fcc Pd (ferromagnetic in r²SCAN, unlike the real metal; the moments lower that metal by about 10 meV per Pd atom) and diamond Si.", "The relaxed crystal is itself among the listed phases, one from the Materials Project."], "structure": {"cell": {"a": 10.954, "b": 5.986, "c": 7.947, "beta": 92.7}, "sites": [["La", "4e", 0.1299, 0.1327, 0.3291], ["La", "4e", 0.3597, 0.6382, 0.4699], ["Pd", "4e", 0.1709, 0.6092, 0.1811], ["Pd", "4e", 0.4463, 0.1002, 0.3433], ["Si", "4e", 0.0786, 0.6291, 0.4684], ["Si", "4e", 0.3605, 0.1408, 0.6313]], "relaxed_in": "r²SCAN", "before_relaxation": {"source": "a calculated one from the Materials Project", "space_group": "P2_1/c", "cell": {"a": 10.956, "b": 5.974, "c": 7.948, "beta": 92.63}, "sites": [["La", "4e", 0.1295, 0.1324, 0.3287], ["La", "4e", 0.3593, 0.6389, 0.4686], ["Pd", "4e", 0.1707, 0.6089, 0.1808], ["Pd", "4e", 0.4467, 0.1001, 0.3429], ["Si", "4e", 0.0781, 0.6296, 0.4681], ["Si", "4e", 0.36, 0.1418, 0.6306]]}}, "values": {"formation_energy_eV_per_atom": -0.994, "energy_above_hull_meV_per_atom": 0, "cohesive_energy_eV_per_atom": 5.23, "band_gap_eV": 0.0, "states_at_fermi_level_per_eV_per_atom": 0.39, "unenhanced_sommerfeld_coefficient_mJ_per_K2_per_mol_of_atoms": 0.92, "density_g_per_cm3": 6.98, "volume_Å3_per_atom": 21.69, "magnetic_order": "none", "dimensions_of_bonding": 3, "is_polar": false, "nearest_neighbours_Å": {"Si–Si": 2.38, "Pd–Si": 2.44, "La–Pd": 2.98}, "neighbours": {"La1": "5 Pd at 3.13 to 3.47 Å, 7 Si at 3.19 to 3.40 Å and 2 La at 4.01 and 4.06 Å", "La2": "7 Pd at 2.98 to 3.52 Å, 5 Si at 3.08 to 3.47 Å and 3 La (1 at 3.50, 1 at 4.01 and 1 at 4.06 Å)", "Pd1": "3 Si (1 at 2.48, 1 at 2.54 and 1 at 2.60 Å) and 6 La at 3.02 to 3.38 Å", "Pd2": "3 Si (1 at 2.44, 1 at 2.53 and 1 at 2.56 Å), 1 Pd at 2.96 Å and 6 La at 2.98 to 3.52 Å", "Si1": "1 Si at 2.38 Å, 2 Pd at 2.48 and 2.54 Å and 6 La at 3.08 to 3.29 Å", "Si2": "4 Pd at 2.44 to 2.60 Å and 6 La at 3.17 to 3.47 Å"}, "lowest_mixture_of_other_formulas": [{"formula": "La3Pd4Si4", "space_group": "Immm", "share_of_atoms": 0.524, "formation_energy_eV_per_atom": -0.985, "structure_is_from": "the Materials Project"}, {"formula": "La2PdSi3", "space_group": "P6/mmm", "share_of_atoms": 0.286, "formation_energy_eV_per_atom": -0.984, "structure_is_by_analogy": true}, {"formula": "LaPd", "space_group": "Cmcm", "share_of_atoms": 0.191, "formation_energy_eV_per_atom": -0.844, "structure_is_from": "the Materials Project"}], "energy_above_that_mixture_meV_per_atom": -36}, "notes_on_the_results": {"notes": ["Another structure of this formula, one built by analogy with a form of LaPtSi, in space group I4_1md, lies 3 meV per atom above the crystal, which counts as a tie, and its volume is about 3% larger.", "No lower state came from starting with parallel spins."]}, "run_times": {"relaxation_and_ground_state": ["The learned potential PET-MAD, first guess at the structure, which DFT may not use (24 atoms): 14 s on 4 vCPUs (AMD EPYC).", "r²SCAN single point (24 atoms, 18 k-points, spin-polarised): 29 s on 4 vCPUs (AMD EPYC).", "r²SCAN single point, 4 runs (24 atoms): from 18 s (72 k-points, light settings) to 44 s (72 k-points, spin-polarised, light settings) on 16 vCPUs (Intel Xeon), summing to 2.0 min.", "r²SCAN relaxation (24 atoms, 72 k-points, 6 steps): 35 s on 16 vCPUs (Intel Xeon).", "r²SCAN single point with band energies (24 atoms, 90 k-points, bands at 162 k-points): 74 s on 16 vCPUs (Intel Xeon).", "Together these used 63 vCPU-minutes."]}}